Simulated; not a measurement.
{"formula": "Mg4CdS5", "space_group": "I-4m2", "property": "spin–orbit splittings at the band edges", "method": {"name": "r²SCAN with spin–orbit coupling", "program": "dft", "known_error": "In our tests on 11 semiconductors with no atom heavier than tellurium, r²SCAN's split-off energies were typically 5% under the measured ones (in Carrier and Wei, arXiv:cond-mat/0403409), while its gaps are usually too narrow, and its spin splittings have had only one test against measurement (Sakano et al., arXiv:1205.3005)."}, "notes": ["The bands, and so the gap, were made self-consistent with spin–orbit coupling, with no atom moved.", "The remaining notes are on the crystal's structure and ground state.", "The gap in r²SCAN is typically 20 to 30% too narrow, by our tests."], "values": {"r²SCAN_gap_without_the_coupling_eV": 3.25, "r²SCAN_gap_with_the_coupling_eV": 3.23, "valence_top_at": "Γ", "conduction_bottom_at": "Γ", "valence_spin_splitting_meV": 0, "valence_spin_splitting_coefficient_α_eV_Å": "under 0.05", "conduction_spin_splitting_meV": 0, "conduction_spin_splitting_coefficient_α_eV_Å": "under 0.05"}, "structure": {"cell": {"a": 4.037, "c": 28.479}, "sites": [["Mg", "4e", 0, 0, 0.2009], ["Mg", "4e", 0, 0, 0.3974], ["Cd", "2a", 0, 0, 0], ["S", "2c", 0, 0.5, 0.25], ["S", "4f", 0, 0.5, 0.054], ["S", "4f", 0, 0.5, 0.6517]], "relaxed_in": "r²SCAN", "starting_structure": "a calculated one, made by putting other elements into a structure from the Materials Project or the Crystallography Open Database and relaxing it with the learned potential PET-OMat"}, "ground_state": {"method": "r²SCAN", "program": "dft", "energy_above_hull_meV_per_atom": 27, "magnetic_order": "none"}, "notes_on_the_results": {"notes": ["Without the coupling, the valence edge at Γ has three levels within 174 meV. With it, the second pair of levels there lies 32 meV lower than the first, and the third 200 meV lower. The closest fit to one threefold level has a split-off energy of 58 meV. That doesn't count as a value, since unrelated levels can fit an energy so far under their spread by chance.", "Without the coupling, the conduction edge isn't a threefold level that lies clear of the other bands, so it gets no split-off energy.", "Spins at the valence edge: the band's two branches lie within 1 meV of each other. Near Γ they have no splitting that is linear in k, or one with a coefficient under 0.05 eV Å.", "Spins at the conduction edge: the band's two branches lie within 1 meV of each other. Near Γ they have no splitting that is linear in k, or one with a coefficient under 0.05 eV Å.", "The remaining notes are on the crystal's structure and ground state.", "Another structure of this formula, one from Alexandria in space group P3m1, lies 5 meV per atom below the crystal."]}, "run_times": {"this_property": ["r²SCAN+SOC single point with band energies (10 atoms, 49 k-points, with a search for the band edges): 47 s on 16 vCPUs (AMD EPYC)."]}}